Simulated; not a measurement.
{"formula": "BaZn2As2", "space_group": "Pnma", "property": "surface energy and band edges", "of": {"face": "(0 0 1)", "termination": "Ba, with As at 0.16 Å beneath it as cut"}, "method": {"name": "r²SCAN on a slab, with HSE06 for the band edges that are marked so", "program": "dft", "known_error": "In our tests on ten faces, ionisation energies were on average 0.4 eV off in HSE06 and 0.8 in r²SCAN, and up to 1.1 and 1.7 too low (MgO), and seven faces' affinities 0.3 and 0.4 eV off on average, and up to 0.9 and 1.2; the surface energy is untested."}, "notes": ["The cut breaks 14.1 Ba–As (3.28 to 3.60 Å) and 4.7 Zn–As (2.53 Å) bonds per nm², for the two new faces together.", "The slab is bare and stoichiometric. A learned potential (PET-OMat) chose its cut and starting positions, from which r²SCAN relaxed it, with its middle held. A reconstruction may have been missed."], "caution": "The crystal's structure or ground state is in some doubt; see the notes after the results.", "values": {"surface_energy_J_per_m2": 0.71, "ionisation_energy_eV": 3.02, "electron_affinity_eV": 2.48, "ionisation_energy_hse06_eV": 3.16, "electron_affinity_hse06_eV": 2.38, "gap_at_face_eV": 0.54, "tensile_surface_stress_averaged_over_directions_N_per_m": -0.1, "outer_atoms_move_out_from_slab_middle_A": {"Ba": -0.22}}, "structure": {"cell": {"a": 10.032, "b": 4.246, "c": 10.874}, "sites": [["Ba", "4c", 0.247, 0.25, 0.3262], ["Zn", "4c", 0.048, 0.25, 0.6172], ["Zn", "4c", 0.099, 0.25, 0.0505], ["As", "4c", 0.3504, 0.25, 0.0399], ["As", "4c", 0.4788, 0.25, 0.6595]], "relaxed_in": "r²SCAN", "starting_structure": "a measured one from the Crystallography Open Database", "slab": {"atoms": 40, "thickness_A": 21.7, "surface_cell": {"a": 4.25, "b": 10.03, "gamma": 90.0}}}, "ground_state": {"method": "r²SCAN", "program": "dft", "energy_above_hull_meV_per_atom": 0, "magnetic_order": "none"}, "notes_on_the_results": {"notes": ["Another cut of this face gives 0.71 J/m².", "The remaining notes are on the crystal's structure and ground state.", "Learned potentials relaxed some other structures of this formula and put them higher, and DFT didn't calculate them, so one may still be lower.", "At its size, the gap in r²SCAN is typically 20 to 40% too narrow, by our tests, and can be under half the real one."]}, "run_times": {"this_property": ["The learned potential PET-OMat, first guess at the structure, which DFT may not use (20 atoms): 11 s on 4 vCPUs (AMD EPYC).", "The learned potential PET-OMat, screening and relaxations of candidate slabs, 4 runs (at most 128 atoms): from 37 s (1 face) to 6.5 min (12 faces) on 16 vCPUs (AMD EPYC), summing to 11 min.", "r²SCAN relaxation in a fixed cell, 2 runs (20 atoms, 18 k-points, cell with vacuum, 5 steps): 48 to 65 s each on 4 vCPUs.", "r²SCAN single point, 4 runs (20 atoms): from 19 s (84 k-points) to 96 s (468 k-points) on 4 vCPUs, summing to 3.3 min.", "r²SCAN relaxation in a fixed cell, 6 runs (cell with vacuum): from 34 s (40 atoms, 18 k-points, 5 steps) to 2.2 min (60 atoms, 12 k-points, 6 steps) on 16 vCPUs (AMD EPYC), summing to 7.0 min.", "r²SCAN single point, 14 runs: from 17 s (40 atoms, 21 k-points, cell with vacuum) to 18 min (120 atoms, 49 k-points, cell with vacuum) on 16 vCPUs, summing to 37 min.", "r²SCAN single point, 5 runs: from 21 s (20 atoms, 8 k-points, cell with vacuum) to 50 s (40 atoms, 8 k-points, cell with vacuum) on 4 vCPUs (AMD EPYC), summing to 2.7 min.", "r²SCAN single point with band energies, 4 runs (bands at 21 k-points, cell with vacuum): from 44 s (40 atoms, 21 k-points) to 2.9 min (60 atoms, 14 k-points) on 16 vCPUs (AMD EPYC), summing to 7.0 min.", "r²SCAN single point with band energies, 2 runs (20 atoms, bands at 1 k-point): 23 s (32 k-points) and 27 s (63 k-points) on 4 vCPUs (AMD EPYC).", "HSE06 single point (20 atoms, 32 k-points): 18 s on 32 vCPUs (AMD EPYC).", "HSE06 single point, 4 runs (8 k-points, cell with vacuum): from 49 s (20 atoms) to 3.4 min (40 atoms) on 16 vCPUs (AMD EPYC), summing to 7.0 min.", "Together these used 19 vCPU-hours.", "These runs were for 6 cuts of its faces together."]}}